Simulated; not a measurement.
{"material": "amorphous Ga₀.₉Ca₀.₁O₁.₄₅ on GaN", "family": "amorphous insulators on GaN and silicon carbide", "design": {"channel": "GaN", "host": "Ga", "guest": "Ca", "share": 0.1, "nitrogen": 0}, "what": "one periodic stack of amorphous Ga₀.₉Ca₀.₁O₁.₄₅ and GaN(0001), with two interfaces", "formula": "Ca5Ga166H18N120O83", "method": "Quenched from the melt with the learned potential PET-MAD, and partly relaxed in r²SCAN with the channel's inner planes held. The barriers use this stack's line-up, HSE06 edges for the channel, and dielectric-dependent PBE0 edges for the vibrating glass. The channel is two mirrored halves, whose backs are capped with hydrogen and face each other across a gap.", "check_against_measurements": {"summary": "Barriers for holes were compared with 18 photoemission values from three groups, mostly of simple oxides on GaN. A change of insulator within one group's values was 0.63 eV off, against 1.03 eV for predicting no change, but among the metal oxides alone it was hardly better than predicting no change. Barriers for electrons failed the same check (1.6 eV off, no better than no change), and oxynitrides, the interface's own dipole and the other properties are unchecked.", "properties": {"barrier for holes": {"bar": "missed, with an error in a change of 0.63 eV, where 0.5 was allowed and predicting no change gives 1.03", "least_change_taken_as_resolved": "0.65 eV"}}, "failed": {"barrier for electrons": "an error in a change of 1.63 eV, against a bar of 0.50 and 1.60 for predicting no change"}}, "known_limit": "Against 12 measured cases on GaN and SiC, ten of this method's conduction edges were within about 0.8 eV, as often high as low. MgO's was about 3 eV too low, and that of an oxide of Al and Ti 1.5 eV too high. So a change in the barrier for electrons between insulators was no better than predicting none.", "caveats": ["By our own rule, a cell is partly crystallised if its cations' strongest Bragg peak is over half a perfect crystal's. Glassy ones have 0.15 to 0.4 of it, and some lie between.", "The hybrid's gaps of these glasses can miss those of real films by about 2 eV either way. Silica's is 9.9 eV against a measured 8.9 (Afanas'ev and Stesmans, 2000), and MgO's barriers on GaN are 2.3 eV for holes and 0.1 for electrons, against a measured 1.2 and 2.8 (Supardan and colleagues, 2019)."], "against_photoemission": "This very pair wasn't compared. In the check's Ga₂O₃ on GaN, the insulator's conduction edge over the channel's valence edge is 0.38 eV below one group's measured value, and the barrier for holes is within 0.1 eV of one group's measured value. This design may miss by another amount.", "quench_ps": 14.1, "partly_crystallised": false, "strongest_bragg_peak_of_the_cations": 0.223, "barriers_ev": {"electrons": 0.654, "holes": 1.054}, "r2scan_gap_at_one_k_point_ev": 1.93, "largest_force_left_ev_angstrom": 0.118, "structure_from_learned_potential": {"lattice_angstrom": [[9.567, 5.524, 0.0], [-9.567, 5.524, 0.0], [0.0, 0.0, 46.651]], "sites_fractional": [["Ga", 0.9965, 0.4969, 0.601], ["Ga", 0.1765, 0.8319, 0.6001], ["Ga", 0.9987, 0.9979, 0.6001], ["Ga", 0.1639, 0.3281, 0.6019], ["Ga", 0.3349, 0.6625, 0.602], ["Ga", 0.3306, 0.1658, 0.5999], ["Ga", 0.5007, 0.4977, 0.6007], ["Ga", 0.666, 0.8324, 0.5998], ["Ga", 0.5062, 0.0003, 0.6023], ["Ga", 0.6655, 0.3322, 0.6019], ["Ga", 0.8433, 0.6725, 0.6034], ["Ga", 0.8318, 0.163, 0.6005], ["N", 0.1672, 0.6603, 0.5877], ["N", 0.34, 0.0021, 0.588], ["N", 0.1637, 0.1641, 0.5868], ["N", 0.3316, 0.4951, 0.5882], ["N", 0.4988, 0.8307, 0.5871], ["N", 0.4991, 0.3319, 0.5869], ["N", 0.6717, 0.6658, 0.5887], ["N", 0.8326, 0.9978, 0.5866], ["N", 0.6677, 0.1669, 0.5876], ["N", 0.8324, 0.5024, 0.5884], ["N", 0.0081, 0.8342, 0.5876], ["N", 0.999, 0.3312, 0.5877], ["Ga", 0.1668, 0.6653, 0.5458], ["Ga", 0.3348, 0.0005, 0.5459], ["Ga", 0.1662, 0.1667, 0.5454], ["Ga", 0.3328, 0.4993, 0.5461], ["Ga", 0.4995, 0.8331, 0.5457], ["Ga", 0.5002, 0.3333, 0.5456], ["Ga", 0.6679, 0.6664, 0.5462], ["Ga", 0.8333, 0.0, 0.5452], ["Ga", 0.6664, 0.1666, 0.5459], ["Ga", 0.833, 0.5006, 0.5463], ["Ga", 0.0008, 0.8331, 0.5458], ["Ga", 0.0001, 0.3331, 0.5459], ["N", 0.0, 0.5, 0.532], ["N", 0.1667, 0.8333, 0.532], ["N", 0.0, 0.0, 0.532], ["N", 0.1667, 0.3333, 0.532], ["N", 0.3333, 0.6667, 0.532], ["N", 0.3333, 0.1667, 0.532], ["N", 0.5, 0.5, 0.532], ["N", 0.6667, 0.8333, 0.532], ["N", 0.5, 0.0, 0.532], ["N", 0.6667, 0.3333, 0.532], ["N", 0.8333, 0.6667, 0.532], ["N", 0.8333, 0.1667, 0.532], ["Ga", 0.0, 0.5, 0.4901], ["Ga", 0.1667, 0.8333, 0.4901], ["Ga", 0.0, 0.0, 0.4901], ["Ga", 0.1667, 0.3333, 0.4901], ["Ga", 0.3333, 0.6667, 0.4901], ["Ga", 0.3333, 0.1667, 0.4901], ["Ga", 0.5, 0.5, 0.4901], ["Ga", 0.6667, 0.8333, 0.4901], ["Ga", 0.5, 0.0, 0.4901], ["Ga", 0.6667, 0.3333, 0.4901], ["Ga", 0.8333, 0.6667, 0.4901], ["Ga", 0.8333, 0.1667, 0.4901], ["N", 0.1667, 0.6667, 0.4764], ["N", 0.3333, 1.0, 0.4764], ["N", 0.1667, 0.1667, 0.4764], ["N", 0.3333, 0.5, 0.4764], ["N", 0.5, 0.8333, 0.4764], ["N", 0.5, 0.3333, 0.4764], ["N", 0.6667, 0.6667, 0.4764], ["N", 0.8333, 1.0, 0.4764], ["N", 0.6667, 0.1667, 0.4764], ["N", 0.8333, 0.5, 0.4764], ["N", 0.0, 0.8333, 0.4764], ["N", 1.0, 0.3333, 0.4764], ["Ga", 0.1667, 0.6667, 0.4344], ["Ga", 0.3333, 1.0, 0.4344], ["Ga", 0.1667, 0.1667, 0.4344], ["Ga", 0.3333, 0.5, 0.4344], ["Ga", 0.5, 0.8333, 0.4344], ["Ga", 0.5, 0.3333, 0.4344], ["Ga", 0.6667, 0.6667, 0.4344], ["Ga", 0.8333, 1.0, 0.4344], ["Ga", 0.6667, 0.1667, 0.4344], ["Ga", 0.8333, 0.5, 0.4344], ["Ga", 0.0, 0.8333, 0.4344], ["Ga", 1.0, 0.3333, 0.4344], ["N", 0.0, 0.5, 0.4207], ["N", 0.1667, 0.8333, 0.4207], ["N", 0.0, 0.0, 0.4207], ["N", 0.1667, 0.3333, 0.4207], ["N", 0.3333, 0.6667, 0.4207], ["N", 0.3333, 0.1667, 0.4207], ["N", 0.5, 0.5, 0.4207], ["N", 0.6667, 0.8333, 0.4207], ["N", 0.5, 0.0, 0.4207], ["N", 0.6667, 0.3333, 0.4207], ["N", 0.8333, 0.6667, 0.4207], ["N", 0.8333, 0.1667, 0.4207], ["Ga", 0.0, 0.5, 0.3787], ["Ga", 0.1667, 0.8333, 0.3787], ["Ga", 0.0, 0.0, 0.3787], ["Ga", 0.1667, 0.3333, 0.3787], ["Ga", 0.3333, 0.6667, 0.3787], ["Ga", 0.3333, 0.1667, 0.3787], ["Ga", 0.5, 0.5, 0.3787], ["Ga", 0.6667, 0.8333, 0.3787], ["Ga", 0.5, 0.0, 0.3787], ["Ga", 0.6667, 0.3333, 0.3787], ["Ga", 0.8333, 0.6667, 0.3787], ["Ga", 0.8333, 0.1667, 0.3787], ["N", 0.1667, 0.6667, 0.365], ["N", 0.3333, 1.0, 0.365], ["N", 0.1667, 0.1667, 0.365], ["N", 0.3333, 0.5, 0.365], ["N", 0.5, 0.8333, 0.365], ["N", 0.5, 0.3333, 0.365], ["N", 0.6667, 0.6667, 0.365], ["N", 0.8333, 1.0, 0.365], ["N", 0.6667, 0.1667, 0.365], ["N", 0.8333, 0.5, 0.365], ["N", 0.0, 0.8333, 0.365], ["N", 1.0, 0.3333, 0.365], ["H", 0.3333, 1.0, 0.3432], ["H", 0.1667, 0.1667, 0.3432], ["H", 0.3333, 0.5, 0.3432], ["H", 0.5, 0.8333, 0.3432], ["H", 0.6667, 0.6667, 0.3432], ["H", 0.6667, 0.1667, 0.3432], ["H", 0.8333, 0.5, 0.3432], ["H", 0.0, 0.8333, 0.3432], ["H", 1.0, 0.3333, 0.3432], ["Ga", 0.9956, 0.4964, 0.0004], ["Ga", 0.1644, 0.8268, 0.0006], ["Ga", 0.996, 0.9946, 0.0019], ["Ga", 0.1679, 0.3288, 0.9992], ["Ga", 0.3321, 0.6627, 0.0011], ["Ga", 0.3284, 0.1595, 0.9995], ["Ga", 0.5, 0.4991, 0.9996], ["Ga", 0.6691, 0.8277, 0.9988], ["Ga", 0.4999, 0.9982, 0.9999], ["Ga", 0.6674, 0.3308, 0.999], ["Ga", 0.8328, 0.6595, 0.0036], ["Ga", 0.831, 0.1595, 0.9983], ["N", 0.1639, 0.6618, 0.0146], ["N", 0.3318, 0.9952, 0.0136], ["N", 0.1654, 0.162, 0.0142], ["N", 0.332, 0.4954, 0.014], ["N", 0.5027, 0.832, 0.0124], ["N", 0.4975, 0.3278, 0.0118], ["N", 0.6656, 0.6636, 0.015], ["N", 0.8297, 0.9963, 0.014], ["N", 0.6673, 0.164, 0.013], ["N", 0.8302, 0.4909, 0.0156], ["N", 0.0008, 0.8303, 0.0142], ["N", 0.9982, 0.3278, 0.0118], ["Ga", 0.1662, 0.666, 0.056], ["Ga", 0.3333, 0.9996, 0.0555], ["Ga", 0.1671, 0.1667, 0.0557], ["Ga", 0.3332, 0.4991, 0.0556], ["Ga", 0.501, 0.8334, 0.055], ["Ga", 0.5, 0.3328, 0.0548], ["Ga", 0.6659, 0.6666, 0.056], ["Ga", 0.8323, 0.9996, 0.0556], ["Ga", 0.6673, 0.1668, 0.0551], ["Ga", 0.8329, 0.4981, 0.0565], ["Ga", 0.0007, 0.8333, 0.0561], ["Ga", 0.9998, 0.3323, 0.0547], ["N", 0.0, 0.5, 0.0694], ["N", 0.1667, 0.8333, 0.0694], ["N", 0.0, 0.0, 0.0694], ["N", 0.1667, 0.3333, 0.0694], ["N", 0.3333, 0.6667, 0.0694], ["N", 0.3333, 0.1667, 0.0694], ["N", 0.5, 0.5, 0.0694], ["N", 0.6667, 0.8333, 0.0694], ["N", 0.5, 0.0, 0.0694], ["N", 0.6667, 0.3333, 0.0694], ["N", 0.8333, 0.6667, 0.0694], ["N", 0.8333, 0.1667, 0.0694], ["Ga", 0.0, 0.5, 0.1113], ["Ga", 0.1667, 0.8333, 0.1113], ["Ga", 0.0, 0.0, 0.1113], ["Ga", 0.1667, 0.3333, 0.1113], ["Ga", 0.3333, 0.6667, 0.1113], ["Ga", 0.3333, 0.1667, 0.1113], ["Ga", 0.5, 0.5, 0.1113], ["Ga", 0.6667, 0.8333, 0.1113], ["Ga", 0.5, 0.0, 0.1113], ["Ga", 0.6667, 0.3333, 0.1113], ["Ga", 0.8333, 0.6667, 0.1113], ["Ga", 0.8333, 0.1667, 0.1113], ["N", 0.1667, 0.6667, 0.1251], ["N", 0.3333, 1.0, 0.1251], ["N", 0.1667, 0.1667, 0.1251], ["N", 0.3333, 0.5, 0.1251], ["N", 0.5, 0.8333, 0.1251], ["N", 0.5, 0.3333, 0.1251], ["N", 0.6667, 0.6667, 0.1251], ["N", 0.8333, 1.0, 0.1251], ["N", 0.6667, 0.1667, 0.1251], ["N", 0.8333, 0.5, 0.1251], ["N", 0.0, 0.8333, 0.1251], ["N", 1.0, 0.3333, 0.1251], ["Ga", 0.1667, 0.6667, 0.167], ["Ga", 0.3333, 1.0, 0.167], ["Ga", 0.1667, 0.1667, 0.167], ["Ga", 0.3333, 0.5, 0.167], ["Ga", 0.5, 0.8333, 0.167], ["Ga", 0.5, 0.3333, 0.167], ["Ga", 0.6667, 0.6667, 0.167], ["Ga", 0.8333, 1.0, 0.167], ["Ga", 0.6667, 0.1667, 0.167], ["Ga", 0.8333, 0.5, 0.167], ["Ga", 0.0, 0.8333, 0.167], ["Ga", 1.0, 0.3333, 0.167], ["N", 0.0, 0.5, 0.1807], ["N", 0.1667, 0.8333, 0.1807], ["N", 0.0, 0.0, 0.1807], ["N", 0.1667, 0.3333, 0.1807], ["N", 0.3333, 0.6667, 0.1807], ["N", 0.3333, 0.1667, 0.1807], ["N", 0.5, 0.5, 0.1807], ["N", 0.6667, 0.8333, 0.1807], ["N", 0.5, 0.0, 0.1807], ["N", 0.6667, 0.3333, 0.1807], ["N", 0.8333, 0.6667, 0.1807], ["N", 0.8333, 0.1667, 0.1807], ["Ga", 0.0, 0.5, 0.2227], ["Ga", 0.1667, 0.8333, 0.2227], ["Ga", 0.0, 0.0, 0.2227], ["Ga", 0.1667, 0.3333, 0.2227], ["Ga", 0.3333, 0.6667, 0.2227], ["Ga", 0.3333, 0.1667, 0.2227], ["Ga", 0.5, 0.5, 0.2227], ["Ga", 0.6667, 0.8333, 0.2227], ["Ga", 0.5, 0.0, 0.2227], ["Ga", 0.6667, 0.3333, 0.2227], ["Ga", 0.8333, 0.6667, 0.2227], ["Ga", 0.8333, 0.1667, 0.2227], ["N", 0.1667, 0.6667, 0.2364], ["N", 0.3333, 1.0, 0.2364], ["N", 0.1667, 0.1667, 0.2364], ["N", 0.3333, 0.5, 0.2364], ["N", 0.5, 0.8333, 0.2364], ["N", 0.5, 0.3333, 0.2364], ["N", 0.6667, 0.6667, 0.2364], ["N", 0.8333, 1.0, 0.2364], ["N", 0.6667, 0.1667, 0.2364], ["N", 0.8333, 0.5, 0.2364], ["N", 0.0, 0.8333, 0.2364], ["N", 1.0, 0.3333, 0.2364], ["H", 0.3333, 1.0, 0.2583], ["H", 0.1667, 0.1667, 0.2583], ["H", 0.3333, 0.5, 0.2583], ["H", 0.5, 0.8333, 0.2583], ["H", 0.6667, 0.6667, 0.2583], ["H", 0.6667, 0.1667, 0.2583], ["H", 0.8333, 0.5, 0.2583], ["H", 0.0, 0.8333, 0.2583], ["H", 1.0, 0.3333, 0.2583], ["O", 0.0412, 0.1049, 0.9125], ["O", 0.4786, 0.1202, 0.7299], ["O", 0.0744, 0.8417, 0.7788], ["O", 0.5975, 0.6827, 0.7386], ["O", 0.3133, 0.5449, 0.8474], ["O", 0.4289, 0.2611, 0.6918], ["Ga", 0.5062, 0.6463, 0.662], ["O", 0.9912, 0.5212, 0.9612], ["O", 0.3161, 0.939, 0.9054], ["O", 0.2133, 0.8214, 0.6389], ["Ga", 0.8853, 0.7965, 0.7658], ["O", 0.389, 0.5283, 0.6951], ["O", 0.8544, 0.4045, 0.9102], ["O", 0.6421, 0.3265, 0.6404], ["Ga", 0.669, 0.1683, 0.9416], ["Ga", 0.4574, 0.6864, 0.7183], ["Ga", 0.8994, 0.05, 0.7852], ["O", 0.0632, 0.502, 0.7482], ["Ga", 0.6815, 0.6505, 0.9459], ["O", 0.1271, 0.2951, 0.6414], ["O", 0.8184, 0.6308, 0.9657], ["O", 0.6916, 0.329, 0.959], ["Ca", 0.8346, 0.7503, 0.8791], ["O", 0.3614, 0.6696, 0.6413], ["O", 0.6347, 0.9685, 0.7489], ["Ga", 0.7074, 0.7262, 0.819], ["O", 0.656, 0.3298, 0.8053], ["Ga", 0.8212, 0.4996, 0.9385], ["O", 0.5104, 0.526, 0.9609], ["O", 0.7243, 0.4542, 0.6923], ["O", 0.467, 0.1228, 0.8485], ["O", 0.0639, 0.6706, 0.873], ["Ga", 0.1604, 0.6482, 0.9465], ["O", 0.8277, 0.974, 0.6855], ["O", 0.5036, 0.7978, 0.6852], ["O", 0.0911, 0.1269, 0.7796], ["O", 0.6442, 0.742, 0.8543], ["Ga", 0.4755, 0.8248, 0.7753], ["O", 0.7269, 0.6156, 0.7849], ["O", 0.3147, 0.6566, 0.9625], ["O", 0.7988, 0.1235, 0.9574], ["Ga", 0.26, 0.7662, 0.8837], ["Ga", 0.4147, 0.3595, 0.8789], ["O", 0.9906, 0.1429, 0.8442], ["O", 0.3439, 0.9124, 0.6941], ["Ga", 0.8428, 0.9921, 0.9391], ["O", 0.0443, 0.9224, 0.8628], ["O", 0.25, 0.3208, 0.7443], ["Ca", 0.0959, 0.716, 0.7344], ["Ga", 0.6296, 0.9521, 0.8886], ["Ga", 0.3698, 0.5852, 0.81], ["O", 0.6101, 0.1008, 0.9049], ["O", 0.9392, 0.1893, 0.7346], ["O", 0.5021, 0.4051, 0.8446], ["O", 0.1566, 0.3871, 0.8046], ["Ga", 0.9971, 0.4935, 0.886], ["Ga", 0.2522, 0.3036, 0.7841], ["O", 0.9791, 0.3614, 0.8574], ["O", 0.5238, 0.9817, 0.6417], ["O", 0.7664, 0.9282, 0.9037], ["O", 0.6804, 0.6818, 0.6809], ["Ga", 0.9301, 0.3488, 0.7291], ["Ga", 0.7107, 0.6034, 0.7127], ["Ga", 0.6143, 0.306, 0.719], ["Ga", 0.0726, 0.0881, 0.8737], ["Ga", 0.4848, 0.2646, 0.8231], ["Ca", 0.6578, 0.1661, 0.7755], ["O", 0.4209, 0.2364, 0.9037], ["O", 0.8732, 0.6935, 0.7337], ["Ca", 0.3292, 0.5037, 0.9344], ["O", 0.4942, 0.4917, 0.6409], ["O", 0.9885, 0.9943, 0.6396], ["O", 0.8951, 0.9601, 0.7469], ["O", 0.7603, 0.3202, 0.7406], ["O", 0.1954, 0.0449, 0.7358], ["Ga", 0.3099, 0.0598, 0.7042], ["O", 0.9418, 0.3688, 0.6897], ["O", 0.3087, 0.8323, 0.8464], ["O", 0.7029, 0.8225, 0.9592], ["O", 0.5472, 0.7357, 0.7993], ["O", 0.9661, 0.4634, 0.64], ["Ga", 0.5619, 0.5429, 0.7647], ["Ga", 0.4767, 0.9687, 0.8341], ["Ga", 0.5052, 0.9681, 0.7187], ["O", 0.1853, 0.3148, 0.9602], ["O", 0.4549, 0.791, 0.8885], ["O", 0.1813, 0.8195, 0.96], ["Ga", 0.1437, 0.1347, 0.6596], ["O", 0.4973, 0.0314, 0.9603], ["Ga", 0.1389, 0.3503, 0.8458], ["O", 0.334, 0.1825, 0.7958], ["O", 0.1493, 0.982, 0.6794], ["O", 0.6712, 0.0741, 0.6978], ["O", 0.317, 0.1903, 0.6389], ["Ga", 0.3424, 0.3571, 0.7098], ["O", 0.8499, 0.8772, 0.7996], ["O", 0.9877, 0.0068, 0.9627], ["O", 0.7495, 0.5986, 0.9154], ["O", 0.2247, 0.2732, 0.8678], ["O", 0.5569, 0.4341, 0.7334], ["O", 0.3849, 0.7809, 0.7387], ["Ga", 0.3719, 0.8305, 0.6601], ["Ga", 0.8239, 0.8383, 0.6606], ["Ga", 0.1948, 0.029, 0.7758], ["O", 0.9747, 0.5506, 0.8049], ["Ga", 0.0852, 0.1423, 0.7326], ["O", 0.8308, 0.1559, 0.8], ["Ga", 0.4716, 0.6487, 0.8706], ["O", 0.661, 0.0307, 0.8512], ["O", 0.4201, 0.4655, 0.7906], ["Ga", 0.8897, 0.496, 0.6741], ["Ga", 0.9811, 0.3114, 0.6558], ["O", 0.2867, 0.115, 0.9595], ["O", 0.1604, 0.2195, 0.6951], ["Ga", 0.1479, 0.1477, 0.9445], ["O", 0.1826, 0.598, 0.9096], ["Ca", 0.0755, 0.7792, 0.8314], ["Ga", 0.6878, 0.0029, 0.6626], ["Ga", 0.4554, 0.1099, 0.8883], ["Ga", 0.7839, 0.0142, 0.7222], ["O", 0.03, 0.6648, 0.6879], ["Ga", 0.0751, 0.8076, 0.663], ["O", 0.672, 0.8336, 0.6396], ["O", 0.8248, 0.1558, 0.6405], ["Ga", 0.8427, 0.1696, 0.8402], ["O", 0.894, 0.7213, 0.6435], ["O", 0.82, 0.6499, 0.8351], ["O", 0.4551, 0.5224, 0.8971], ["O", 0.4797, 0.971, 0.7953], ["Ga", 0.0987, 0.5139, 0.7869], ["Ga", 0.7936, 0.5123, 0.8095], ["Ga", 0.3241, 0.981, 0.9439], ["Ga", 0.4914, 0.3276, 0.6542], ["O", 0.2825, 0.6625, 0.7898]]}, "structure_after_r2scan": {"lattice_angstrom": [[9.567, 5.524, 0.0], [-9.567, 5.524, 0.0], [0.0, 0.0, 46.651]], "sites_fractional": [["Ga", 0.9985, 0.5019, 0.6009], ["Ga", 0.1778, 0.8374, 0.6003], ["Ga", 0.9997, 0.0024, 0.6002], ["Ga", 0.1658, 0.3332, 0.6015], ["Ga", 0.3364, 0.6686, 0.6023], ["Ga", 0.3321, 0.1709, 0.6002], ["Ga", 0.5024, 0.5045, 0.6014], ["Ga", 0.667, 0.8369, 0.6002], ["Ga", 0.5088, 0.0059, 0.6016], ["Ga", 0.6652, 0.3364, 0.6024], ["Ga", 0.8449, 0.6776, 0.6043], ["Ga", 0.8339, 0.1688, 0.6006], ["N", 0.1688, 0.666, 0.5878], ["N", 0.3416, 0.0074, 0.588], ["N", 0.1648, 0.1681, 0.5868], ["N", 0.3334, 0.5009, 0.5884], ["N", 0.5007, 0.8353, 0.587], ["N", 0.4995, 0.3377, 0.5872], ["N", 0.6739, 0.6709, 0.589], ["N", 0.8333, 0.0023, 0.5869], ["N", 0.6703, 0.173, 0.5875], ["N", 0.8334, 0.5067, 0.5889], ["N", 0.0088, 0.8384, 0.5879], ["N", 0.0008, 0.336, 0.5875], ["Ga", 0.1672, 0.6661, 0.5459], ["Ga", 0.3351, 0.0014, 0.5459], ["Ga", 0.1664, 0.167, 0.5454], ["Ga", 0.3332, 0.5001, 0.5462], ["Ga", 0.4998, 0.8335, 0.5457], ["Ga", 0.5002, 0.3341, 0.5458], ["Ga", 0.6683, 0.667, 0.5464], ["Ga", 0.8332, 0.0005, 0.5454], ["Ga", 0.6669, 0.1676, 0.5459], ["Ga", 0.8329, 0.5012, 0.5466], ["Ga", 0.0008, 0.8334, 0.546], ["Ga", 0.0002, 0.3336, 0.5458], ["N", 0.0, 0.5, 0.532], ["N", 0.1667, 0.8333, 0.532], ["N", 0.0, 0.0, 0.532], ["N", 0.1667, 0.3333, 0.532], ["N", 0.3333, 0.6667, 0.532], ["N", 0.3333, 0.1667, 0.532], ["N", 0.5, 0.5, 0.532], ["N", 0.6667, 0.8333, 0.532], ["N", 0.5, 0.0, 0.532], ["N", 0.6667, 0.3333, 0.532], ["N", 0.8333, 0.6667, 0.532], ["N", 0.8333, 0.1667, 0.532], ["Ga", 0.0, 0.5, 0.4901], ["Ga", 0.1667, 0.8333, 0.4901], ["Ga", 0.0, 0.0, 0.4901], ["Ga", 0.1667, 0.3333, 0.4901], ["Ga", 0.3333, 0.6667, 0.4901], ["Ga", 0.3333, 0.1667, 0.4901], ["Ga", 0.5, 0.5, 0.4901], ["Ga", 0.6667, 0.8333, 0.4901], ["Ga", 0.5, 0.0, 0.4901], ["Ga", 0.6667, 0.3333, 0.4901], ["Ga", 0.8333, 0.6667, 0.4901], ["Ga", 0.8333, 0.1667, 0.4901], ["N", 0.1667, 0.6667, 0.4764], ["N", 0.3333, 1.0, 0.4764], ["N", 0.1667, 0.1667, 0.4764], ["N", 0.3333, 0.5, 0.4764], ["N", 0.5, 0.8333, 0.4764], ["N", 0.5, 0.3333, 0.4764], ["N", 0.6667, 0.6667, 0.4764], ["N", 0.8333, 1.0, 0.4764], ["N", 0.6667, 0.1667, 0.4764], ["N", 0.8333, 0.5, 0.4764], ["N", 0.0, 0.8333, 0.4764], ["N", 1.0, 0.3333, 0.4764], ["Ga", 0.1667, 0.6667, 0.4344], ["Ga", 0.3333, 1.0, 0.4344], ["Ga", 0.1667, 0.1667, 0.4344], ["Ga", 0.3333, 0.5, 0.4344], ["Ga", 0.5, 0.8333, 0.4344], ["Ga", 0.5, 0.3333, 0.4344], ["Ga", 0.6667, 0.6667, 0.4344], ["Ga", 0.8333, 1.0, 0.4344], ["Ga", 0.6667, 0.1667, 0.4344], ["Ga", 0.8333, 0.5, 0.4344], ["Ga", 0.0, 0.8333, 0.4344], ["Ga", 1.0, 0.3333, 0.4344], ["N", 0.0, 0.5, 0.4207], ["N", 0.1667, 0.8333, 0.4207], ["N", 0.0, 0.0, 0.4207], ["N", 0.1667, 0.3333, 0.4207], ["N", 0.3333, 0.6667, 0.4207], ["N", 0.3333, 0.1667, 0.4207], ["N", 0.5, 0.5, 0.4207], ["N", 0.6667, 0.8333, 0.4207], ["N", 0.5, 0.0, 0.4207], ["N", 0.6667, 0.3333, 0.4207], ["N", 0.8333, 0.6667, 0.4207], ["N", 0.8333, 0.1667, 0.4207], ["Ga", 0.0, 0.5, 0.3787], ["Ga", 0.1667, 0.8333, 0.3787], ["Ga", 0.0, 0.0, 0.3787], ["Ga", 0.1667, 0.3333, 0.3787], ["Ga", 0.3333, 0.6667, 0.3787], ["Ga", 0.3333, 0.1667, 0.3787], ["Ga", 0.5, 0.5, 0.3787], ["Ga", 0.6667, 0.8333, 0.3787], ["Ga", 0.5, 0.0, 0.3787], ["Ga", 0.6667, 0.3333, 0.3787], ["Ga", 0.8333, 0.6667, 0.3787], ["Ga", 0.8333, 0.1667, 0.3787], ["N", 0.1667, 0.6667, 0.365], ["N", 0.3333, 1.0, 0.365], ["N", 0.1667, 0.1667, 0.365], ["N", 0.3333, 0.5, 0.365], ["N", 0.5, 0.8333, 0.365], ["N", 0.5, 0.3333, 0.365], ["N", 0.6667, 0.6667, 0.365], ["N", 0.8333, 1.0, 0.365], ["N", 0.6667, 0.1667, 0.365], ["N", 0.8333, 0.5, 0.365], ["N", 0.0, 0.8333, 0.365], ["N", 1.0, 0.3333, 0.365], ["H", 0.3333, 1.0, 0.3432], ["H", 0.1667, 0.1667, 0.3432], ["H", 0.3333, 0.5, 0.3432], ["H", 0.5, 0.8333, 0.3432], ["H", 0.6667, 0.6667, 0.3432], ["H", 0.6667, 0.1667, 0.3432], ["H", 0.8333, 0.5, 0.3432], ["H", 0.0, 0.8333, 0.3432], ["H", 1.0, 0.3333, 0.3432], ["Ga", 0.9958, 0.4988, 0.0001], ["Ga", 0.1648, 0.8286, 0.0001], ["Ga", 0.9955, 0.9962, 0.0008], ["Ga", 0.1668, 0.3299, 0.9996], ["Ga", 0.331, 0.6629, 0.0011], ["Ga", 0.3274, 0.1605, 0.9993], ["Ga", 0.4981, 0.4991, 0.9993], ["Ga", 0.6658, 0.8261, 0.9995], ["Ga", 0.4984, 0.9995, 1.0], ["Ga", 0.6677, 0.3331, 0.9988], ["Ga", 0.8308, 0.66, 0.0032], ["Ga", 0.8291, 0.1611, 0.9993], ["N", 0.1638, 0.6639, 0.0145], ["N", 0.3308, 0.9964, 0.0136], ["N", 0.1639, 0.162, 0.014], ["N", 0.3314, 0.4963, 0.0142], ["N", 0.5009, 0.8329, 0.0126], ["N", 0.4971, 0.3285, 0.0118], ["N", 0.6638, 0.663, 0.0151], ["N", 0.8291, 0.9963, 0.0138], ["N", 0.6655, 0.1654, 0.0133], ["N", 0.8303, 0.4927, 0.0154], ["N", 1.0, 0.8315, 0.0135], ["N", 0.9972, 0.3296, 0.012], ["Ga", 0.1661, 0.6663, 0.0558], ["Ga", 0.333, 0.9997, 0.0555], ["Ga", 0.1667, 0.1665, 0.0556], ["Ga", 0.3332, 0.4993, 0.0556], ["Ga", 0.5006, 0.8336, 0.0551], ["Ga", 0.4999, 0.333, 0.0546], ["Ga", 0.6656, 0.6663, 0.0561], ["Ga", 0.8324, 0.9995, 0.0555], ["Ga", 0.6669, 0.167, 0.0552], ["Ga", 0.8329, 0.4983, 0.0563], ["Ga", 0.0007, 0.8336, 0.0556], ["Ga", 0.9998, 0.3329, 0.0548], ["N", 0.0, 0.5, 0.0694], ["N", 0.1667, 0.8333, 0.0694], ["N", 0.0, 0.0, 0.0694], ["N", 0.1667, 0.3333, 0.0694], ["N", 0.3333, 0.6667, 0.0694], ["N", 0.3333, 0.1667, 0.0694], ["N", 0.5, 0.5, 0.0694], ["N", 0.6667, 0.8333, 0.0694], ["N", 0.5, 0.0, 0.0694], ["N", 0.6667, 0.3333, 0.0694], ["N", 0.8333, 0.6667, 0.0694], ["N", 0.8333, 0.1667, 0.0694], ["Ga", 0.0, 0.5, 0.1113], ["Ga", 0.1667, 0.8333, 0.1113], ["Ga", 0.0, 0.0, 0.1113], ["Ga", 0.1667, 0.3333, 0.1113], ["Ga", 0.3333, 0.6667, 0.1113], ["Ga", 0.3333, 0.1667, 0.1113], ["Ga", 0.5, 0.5, 0.1113], ["Ga", 0.6667, 0.8333, 0.1113], ["Ga", 0.5, 0.0, 0.1113], ["Ga", 0.6667, 0.3333, 0.1113], ["Ga", 0.8333, 0.6667, 0.1113], ["Ga", 0.8333, 0.1667, 0.1113], ["N", 0.1667, 0.6667, 0.1251], ["N", 0.3333, 1.0, 0.1251], ["N", 0.1667, 0.1667, 0.1251], ["N", 0.3333, 0.5, 0.1251], ["N", 0.5, 0.8333, 0.1251], ["N", 0.5, 0.3333, 0.1251], ["N", 0.6667, 0.6667, 0.1251], ["N", 0.8333, 1.0, 0.1251], ["N", 0.6667, 0.1667, 0.1251], ["N", 0.8333, 0.5, 0.1251], ["N", 0.0, 0.8333, 0.1251], ["N", 1.0, 0.3333, 0.1251], ["Ga", 0.1667, 0.6667, 0.167], ["Ga", 0.3333, 1.0, 0.167], ["Ga", 0.1667, 0.1667, 0.167], ["Ga", 0.3333, 0.5, 0.167], ["Ga", 0.5, 0.8333, 0.167], ["Ga", 0.5, 0.3333, 0.167], ["Ga", 0.6667, 0.6667, 0.167], ["Ga", 0.8333, 1.0, 0.167], ["Ga", 0.6667, 0.1667, 0.167], ["Ga", 0.8333, 0.5, 0.167], ["Ga", 0.0, 0.8333, 0.167], ["Ga", 1.0, 0.3333, 0.167], ["N", 0.0, 0.5, 0.1807], ["N", 0.1667, 0.8333, 0.1807], ["N", 0.0, 0.0, 0.1807], ["N", 0.1667, 0.3333, 0.1807], ["N", 0.3333, 0.6667, 0.1807], ["N", 0.3333, 0.1667, 0.1807], ["N", 0.5, 0.5, 0.1807], ["N", 0.6667, 0.8333, 0.1807], ["N", 0.5, 0.0, 0.1807], ["N", 0.6667, 0.3333, 0.1807], ["N", 0.8333, 0.6667, 0.1807], ["N", 0.8333, 0.1667, 0.1807], ["Ga", 0.0, 0.5, 0.2227], ["Ga", 0.1667, 0.8333, 0.2227], ["Ga", 0.0, 0.0, 0.2227], ["Ga", 0.1667, 0.3333, 0.2227], ["Ga", 0.3333, 0.6667, 0.2227], ["Ga", 0.3333, 0.1667, 0.2227], ["Ga", 0.5, 0.5, 0.2227], ["Ga", 0.6667, 0.8333, 0.2227], ["Ga", 0.5, 0.0, 0.2227], ["Ga", 0.6667, 0.3333, 0.2227], ["Ga", 0.8333, 0.6667, 0.2227], ["Ga", 0.8333, 0.1667, 0.2227], ["N", 0.1667, 0.6667, 0.2364], ["N", 0.3333, 1.0, 0.2364], ["N", 0.1667, 0.1667, 0.2364], ["N", 0.3333, 0.5, 0.2364], ["N", 0.5, 0.8333, 0.2364], ["N", 0.5, 0.3333, 0.2364], ["N", 0.6667, 0.6667, 0.2364], ["N", 0.8333, 1.0, 0.2364], ["N", 0.6667, 0.1667, 0.2364], ["N", 0.8333, 0.5, 0.2364], ["N", 0.0, 0.8333, 0.2364], ["N", 1.0, 0.3333, 0.2364], ["H", 0.3333, 1.0, 0.2583], ["H", 0.1667, 0.1667, 0.2583], ["H", 0.3333, 0.5, 0.2583], ["H", 0.5, 0.8333, 0.2583], ["H", 0.6667, 0.6667, 0.2583], ["H", 0.6667, 0.1667, 0.2583], ["H", 0.8333, 0.5, 0.2583], ["H", 0.0, 0.8333, 0.2583], ["H", 1.0, 0.3333, 0.2583], ["O", 0.0824, 0.1406, 0.9085], ["O", 0.4941, 0.1543, 0.7295], ["O", 0.0914, 0.8665, 0.7787], ["O", 0.5418, 0.706, 0.748], ["O", 0.3295, 0.5637, 0.8482], ["O", 0.4259, 0.2885, 0.6922], ["Ga", 0.5119, 0.6654, 0.6629], ["O", 0.9935, 0.5299, 0.9611], ["O", 0.3245, 0.9519, 0.9043], ["O", 0.2174, 0.837, 0.6392], ["Ga", 0.9015, 0.8208, 0.7663], ["O", 0.386, 0.5512, 0.6948], ["O", 0.866, 0.4207, 0.9091], ["O", 0.6359, 0.3304, 0.6406], ["Ga", 0.6652, 0.169, 0.9421], ["Ga", 0.4338, 0.7044, 0.7183], ["Ga", 0.9181, 0.074, 0.7878], ["O", 0.087, 0.526, 0.7473], ["Ga", 0.6721, 0.6442, 0.9445], ["O", 0.132, 0.3046, 0.641], ["O", 0.8081, 0.6269, 0.9655], ["O", 0.6958, 0.3329, 0.9588], ["Ca", 0.8618, 0.7604, 0.8792], ["O", 0.3655, 0.6853, 0.6415], ["O", 0.643, 0.9899, 0.7478], ["Ga", 0.7251, 0.7523, 0.8207], ["O", 0.6704, 0.3548, 0.8032], ["Ga", 0.8237, 0.5049, 0.9379], ["O", 0.5035, 0.5225, 0.9606], ["O", 0.7461, 0.4711, 0.6917], ["O", 0.4838, 0.1395, 0.847], ["O", 0.0765, 0.6874, 0.8726], ["Ga", 0.1636, 0.6536, 0.9459], ["O", 0.8298, 0.9895, 0.6856], ["O", 0.5059, 0.8167, 0.6854], ["O", 0.1067, 0.15, 0.7792], ["O", 0.6677, 0.7597, 0.8577], ["Ga", 0.4958, 0.8353, 0.7733], ["O", 0.7422, 0.6455, 0.783], ["O", 0.312, 0.653, 0.9626], ["O", 0.7915, 0.123, 0.9591], ["Ga", 0.274, 0.7806, 0.8829], ["Ga", 0.4349, 0.3762, 0.8787], ["O", 0.0076, 0.16, 0.8431], ["O", 0.3653, 0.9536, 0.6914], ["Ga", 0.8252, 0.9857, 0.9423], ["O", 0.0647, 0.9383, 0.8611], ["O", 0.2599, 0.3426, 0.7439], ["Ca", 0.1196, 0.7443, 0.736], ["Ga", 0.6444, 0.9657, 0.888], ["Ga", 0.3913, 0.6092, 0.8112], ["O", 0.6182, 0.1102, 0.9048], ["O", 0.9469, 0.2087, 0.7358], ["O", 0.5343, 0.4298, 0.8458], ["O", 0.1701, 0.4067, 0.8042], ["Ga", 0.011, 0.5097, 0.8855], ["Ga", 0.2693, 0.3283, 0.7838], ["O", 0.9971, 0.3787, 0.8574], ["O", 0.5326, 0.9941, 0.6407], ["O", 0.7812, 0.9482, 0.9052], ["O", 0.687, 0.7012, 0.6838], ["Ga", 0.9473, 0.372, 0.7299], ["Ga", 0.7447, 0.622, 0.7106], ["Ga", 0.6344, 0.3365, 0.7209], ["Ga", 0.1005, 0.1072, 0.8709], ["Ga", 0.5031, 0.2881, 0.8229], ["Ca", 0.6737, 0.1853, 0.7761], ["O", 0.4384, 0.2506, 0.9033], ["O", 0.8969, 0.7262, 0.7328], ["Ca", 0.3216, 0.4995, 0.9335], ["O", 0.5, 0.5083, 0.6417], ["O", 0.9894, 0.0033, 0.6398], ["O", 0.9039, 0.98, 0.7476], ["O", 0.7796, 0.3479, 0.7418], ["O", 0.2086, 0.0692, 0.7358], ["Ga", 0.3209, 0.0885, 0.704], ["O", 0.9632, 0.3888, 0.6903], ["O", 0.3262, 0.8489, 0.8459], ["O", 0.6936, 0.8162, 0.9599], ["O", 0.5677, 0.765, 0.8048], ["O", 0.9754, 0.4738, 0.6401], ["Ga", 0.5724, 0.5718, 0.7642], ["Ga", 0.4936, 0.9837, 0.8326], ["Ga", 0.5153, 0.9982, 0.7186], ["O", 0.1815, 0.316, 0.9609], ["O", 0.4684, 0.8053, 0.8888], ["O", 0.1858, 0.8248, 0.9594], ["Ga", 0.1436, 0.1458, 0.6596], ["O", 0.4951, 0.0344, 0.9604], ["Ga", 0.1574, 0.3683, 0.845], ["O", 0.3506, 0.2059, 0.7957], ["O", 0.1527, 0.9994, 0.6803], ["O", 0.6813, 0.0988, 0.6976], ["O", 0.3174, 0.2011, 0.639], ["Ga", 0.3277, 0.3756, 0.7074], ["O", 0.8691, 0.9013, 0.8009], ["O", 0.9851, 0.0113, 0.9611], ["O", 0.7522, 0.6038, 0.9146], ["O", 0.2531, 0.2885, 0.8623], ["O", 0.5927, 0.4805, 0.7328], ["O", 0.3793, 0.8188, 0.7375], ["Ga", 0.3785, 0.8502, 0.6598], ["Ga", 0.8271, 0.8519, 0.6614], ["Ga", 0.2124, 0.0536, 0.7759], ["O", 0.9915, 0.5739, 0.8026], ["Ga", 0.0909, 0.1587, 0.734], ["O", 0.846, 0.179, 0.8009], ["Ga", 0.4898, 0.664, 0.8717], ["O", 0.6786, 0.0489, 0.8513], ["O", 0.438, 0.486, 0.7918], ["Ga", 0.915, 0.5164, 0.6746], ["Ga", 0.9877, 0.3208, 0.6564], ["O", 0.2844, 0.1174, 0.9595], ["O", 0.1498, 0.2322, 0.6949], ["Ga", 0.1488, 0.1535, 0.9434], ["O", 0.1913, 0.6086, 0.909], ["Ca", 0.095, 0.7974, 0.8301], ["Ga", 0.6923, 0.02, 0.6633], ["Ga", 0.4674, 0.1222, 0.8869], ["Ga", 0.793, 0.0359, 0.7225], ["O", 0.0494, 0.686, 0.6886], ["Ga", 0.0822, 0.8262, 0.6637], ["O", 0.6734, 0.8391, 0.6402], ["O", 0.8309, 0.168, 0.6406], ["Ga", 0.8606, 0.19, 0.8411], ["O", 0.8982, 0.7321, 0.6447], ["O", 0.8381, 0.6715, 0.8336], ["O", 0.4639, 0.5332, 0.8981], ["O", 0.4977, 0.9837, 0.7941], ["Ga", 0.1191, 0.5357, 0.7863], ["Ga", 0.8091, 0.5367, 0.8072], ["Ga", 0.3251, 0.9882, 0.9428], ["Ga", 0.4905, 0.3406, 0.6544], ["O", 0.3049, 0.6799, 0.7887]]}, "definitions": "The barrier for holes is the channel's valence edge less the insulator's, and that for electrons is the insulator's conduction edge less the channel's. By our own rule, the glass's valence edge passes over one filled level for every 20 anions, which in oxides usually puts it 0.2 to 0.7 eV under the highest, and with nitrogen can put it further. Its conduction edge passes over up to as many empty levels that are spread over fewer than ten atoms.", "run_times": ["r²SCAN and HSE06 on the channel's crystal (4 atoms): 11 s on 16 vCPUs (Intel Xeon).", "melt, quench and vibrations of the glass with PET-MAD, 6 runs (120 atoms): 2,187 to 2,687 s each on 4 vCPUs (AMD EPYC).", "r²SCAN relaxation of the glass in the DFT code, 6 runs (120 atoms): 238 to 759 s each on 16 vCPUs (AMD EPYC, Intel Xeon).", "levels of the glass in the DFT code, once with HSE06 and twice with dielectric-dependent PBE0, 6 runs (120 atoms): 521 to 837 s each on 16 vCPUs (AMD EPYC, Intel Xeon).", "melt and quench of the insulator on the channel with PET-MAD, 10 runs (302 atoms): 956 to 1,864 s each on 16 vCPUs (AMD EPYC, Intel Xeon).", "r²SCAN relaxation of the stack in the DFT code, 10 runs (392 atoms): 348 to 717 s each on 16 vCPUs (AMD EPYC, Intel Xeon)."]}